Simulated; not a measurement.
{"formula": "YNi2Ga2", "space_group": "I4/mmm", "property": "Bader charges", "method": {"name": "r²SCAN, with Bader's analysis of the density", "program": "our DFT code", "known_error": "In our tests on over 100 crystals, our DFT code's and VASP's mean charges of an element differed by 0.01 e in the median, and by about 0.3 e at most, in perchlorates, where our DFT code's match a calculation with all the electrons."}, "notes": ["A Bader charge is not an oxidation state: in a salt it's usually smaller, and in an alloy it also counts how the atoms share the space.", "Our own script averages the atoms' charges, and gives any maximum of the density on a bond between two like atoms of a non-metal or metalloid to those atoms.", "Electrons between the atoms, as in an electride, count as an atom's unless the density has a maximum there."], "caution": "The crystal's structure or ground state is in some doubt; see the notes after the results.", "structure": {"cell": {"a": 4.032, "c": 9.854}, "sites": [["Y", "2a", 0, 0, 0], ["Ni", "4e", 0, 0, 0.3831], ["Ga", "4d", 0, 0.5, 0.25]], "relaxed_in": "r²SCAN", "starting_structure": "a calculated one from the Alexandria database"}, "values": {"mean_charges_e": {"Y": 1.75, "Ni": -0.81, "Ga": -0.06}, "mean_basin_volumes_Å3": {"Y": 15.3, "Ni": 16.6, "Ga": 15.8}}, "ground_state": {"method": "r²SCAN", "program": "our DFT code", "energy_above_hull_meV_per_atom": 66, "magnetic_order": "none"}, "notes_on_the_results": {"notes": ["The remaining notes are on the crystal's structure and ground state.", "Another structure of this formula, one from OQMD in space group P4/nmm, lies 44 meV per atom below the crystal."]}, "run_times": {"this_property": ["Our DFT code, r²SCAN single point with Bader charges (5 atoms, 1,125 k-points): 15 s on 4 vCPUs (AMD EPYC)."]}}